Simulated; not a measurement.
{"formula": "Fe4Ir2GaSi", "space_group": "P-4m2", "property": "relaxed structure and formation energy", "method": {"name": "r²SCAN", "program": "dft", "known_error": "On magnetic metals in our tests, it missed measured formation enthalpies by 0.08 eV per atom and volumes by 2% on average. Its competing phases and elements may have used one too. Put on one zero, their energies agreed within 0.13 meV per atom in nine of ten, but about one magnetic run in fifty ended in another state."}, "notes": ["A learned potential took the relaxation's first steps, and DFT finished it. No distortion of lower symmetry was looked for, except any that an order of spins or orbitals brings, so the crystal may be unstable against one.", "The values with spin–orbit coupling rest on a further run, with no atom moved and the spins started along c. All the others leave it out.", "The hull is built from a list of measured and predicted phases of these elements, in the same method. Most of those were relaxed by a learned potential and then loosely by DFT, which in a few left the potential's cell as it was.", "In our tests the cohesive energies of 22 transition metals missed by 0.4 eV per atom on average, and a compound carries its elements' errors in proportion.", "The states at the Fermi level are averaged over about 0.1 eV.", "A label such as Fe1 counts that element's sites, in the structure's order.", "Our list of phases has no other structure of this formula, so none was compared.", "r²SCAN puts the magnetic metals Cr, Fe and Co too low in energy beside many of their compounds, so one that has been made can seem unstable, most of all where that element is among its competing phases. In our tests, the formation energies of CoSb, Co₂P, Zr₂Co, HfCo₂, FeGe, FeSi and Cr₃Si lay about 0.1 to 0.2 eV per atom above measured ones, but those of Pt's alloys with Cr or Fe (CrPt₃, FePt, FePt₃ and Fe₃Pt) lay about as far below.", "r²SCAN can give a metal moments that are too large, or that the real one lacks, and can choose the wrong order."], "structure": {"cell": {"a": 4.14, "c": 5.868}, "sites": [["Fe", "1a", 0, 0, 0], ["Fe", "1c", 0.5, 0.5, 0.5], ["Fe", "2g", 0, 0.5, 0.2544], ["Ir", "2g", 0, 0.5, 0.7396], ["Ga", "1b", 0.5, 0.5, 0], ["Si", "1d", 0, 0, 0.5]], "relaxed_in": "r²SCAN", "before_relaxation": {"source": "a calculated one from the Open Quantum Materials Database", "space_group": "P-4m2", "cell": {"a": 4.149, "c": 5.867}, "sites": [["Fe", "1a", 0, 0, 0], ["Fe", "1c", 0.5, 0.5, 0.5], ["Fe", "2g", 0, 0.5, 0.2552], ["Ir", "2g", 0, 0.5, 0.7403], ["Ga", "1b", 0.5, 0.5, 0], ["Si", "1d", 0, 0, 0.5]]}}, "values": {"formation_energy_eV_per_atom": -0.317, "energy_above_hull_meV_per_atom": 22, "cohesive_energy_eV_per_atom": 5.37, "band_gap_eV": 0.0, "states_at_fermi_level_per_eV_per_atom": 0.52, "unenhanced_sommerfeld_coefficient_mJ_per_K2_per_mol_of_atoms": 1.22, "density_g_per_cm3": 11.65, "volume_Å3_per_atom": 12.57, "magnetic_order": "ferromagnetic", "kind_of_order_is_decided_in_this_method": true, "net_moment_μB_per_formula_unit": 10.87, "formation_energy_with_spin_orbit_eV_per_atom": -0.311, "band_gap_with_spin_orbit_eV": 0.0, "states_at_fermi_level_with_spin_orbit_per_eV_per_atom": 0.51, "dimensions_of_bonding": 3, "is_polar": false, "nearest_neighbours_Å": {"Fe–Ir": 2.5, "Ir–Si": 2.5, "Fe–Fe": 2.52, "Fe–Ga": 2.55}, "neighbours": {"Fe1": "4 Fe at 2.55 Å, 4 Ir at 2.57 Å, 4 Ga at 2.93 Å and 2 Si at 2.93 Å", "Fe2": "4 Ir at 2.50 Å, 4 Fe at 2.52 Å, 4 Si at 2.93 Å and 2 Ga at 2.93 Å", "Fe3": "4 Fe (2 at 2.52 and 2 at 2.55 Å), 2 Si at 2.52 Å, 2 Ga at 2.55 Å and 6 Ir (1 at 2.85, 4 at 2.93 and 1 at 3.02 Å)", "Ir": "10 Fe at 2.50 to 3.02 Å, 2 Si at 2.50 Å and 2 Ga at 2.57 Å", "Ga": "10 Fe (4 at 2.55 and 6 at 2.93 Å) and 4 Ir at 2.57 Å", "Si": "4 Ir at 2.50 Å and 10 Fe (4 at 2.52 and 6 at 2.93 Å)"}, "lowest_mixture_of_other_formulas": [{"formula": "Fe2IrSi", "space_group": "P4/nmm", "share_of_atoms": 0.5, "formation_energy_eV_per_atom": -0.399, "structure_is_from": "our own calculations"}, {"formula": "Fe13Ir3", "space_group": "P4/mmm", "share_of_atoms": 0.2, "formation_energy_eV_per_atom": -0.133, "structure_is_by_analogy": true}, {"formula": "Ir3Ga5", "space_group": "P-4n2", "share_of_atoms": 0.2, "formation_energy_eV_per_atom": -0.517, "structure_is_from": "the Materials Project"}, {"formula": "Fe7Ir", "space_group": "Im-3m", "share_of_atoms": 0.1, "formation_energy_eV_per_atom": -0.096, "structure_is_by_analogy": true}], "energy_above_that_mixture_meV_per_atom": 22}, "notes_on_the_results": {"notes": ["The formation energy is relative to ferromagnetic bcc Fe, fcc Ir, α-Ga and diamond Si.", "The relaxed crystal is itself among the listed phases, one from OQMD."]}, "run_times": {"relaxation_and_ground_state": ["The learned potential PET-OMat, first guess at the structure, which DFT may not use (8 atoms): 9 s on 4 vCPUs (AMD EPYC).", "r²SCAN single point, 10 runs (8 atoms): from 11 s (96 k-points, spin-polarised) to 65 s (864 k-points, spin-polarised) on 4 vCPUs (AMD EPYC), summing to 4.8 min.", "r²SCAN single point, 9 runs (16 atoms, spin-polarised): from 16 s (256 k-points, light settings) to 47 s (432 k-points) on 16 vCPUs, summing to 3.7 min.", "r²SCAN relaxation, 5 runs (spin-polarised): from 16 s (8 atoms, 392 k-points, 5 steps) to 70 s (16 atoms, 200 k-points, 6 steps) on 16 vCPUs (AMD EPYC), summing to 3.2 min.", "r²SCAN single point (8 atoms, 490 k-points, spin-polarised, light settings): 49 s on 4 vCPUs (AMD EPYC).", "r²SCAN single point with band energies (8 atoms, 864 k-points, bands at 207 k-points, spin-polarised): 28 s on 16 vCPUs (AMD EPYC).", "r²SCAN single point with density of states (8 atoms, 245 k-points, 1,960-point k-mesh for the density of states, spin-polarised): 19 s on 16 vCPUs (AMD EPYC).", "r²SCAN+SOC single point with density of states (8 atoms, 245 k-points, 1,960-point k-mesh for the density of states): 88 s on 16 vCPUs (AMD EPYC).", "Together these used 2.8 vCPU-hours."]}}